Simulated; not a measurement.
{"property": "capture of carriers at a defect's level", "host": "bixbyite Y₂O₃", "formula": "Y2O3", "space_group": "Ia-3", "defect": "a vacancy of O", "symbol": "v_O", "level": "(+2/+1)", "series": ["Capture at the levels of v_O in bixbyite Y₂O₃", "Capture at the (+2/+1) level of v_O in bixbyite Y₂O₃, alone and with a neighbouring defect", "Capture at the (+2/+1) level of defects on a site of O in bixbyite Y₂O₃", "Capture at the (+2/+1) level of a vacancy on an anion's site, in several hosts"], "method": "Every value is calculated by DFT, and not measured, in our plane-wave PAW DFT code. Each is under its method's name: the screened hybrid HSE06; DD-r²SCAN, which is r²SCAN with a share of 1/ε∞ = 0.267 of unscreened exact exchange; the middle-range hybrid HISS; or plain r²SCAN, whose gap is too narrow. The cell has 160 sites, on r²SCAN's lattice, with one mean-value k-point and smooth cutoffs centred on 510 eV (HSE06 and HISS) and 540 eV (DD-r²SCAN and r²SCAN). Each charge's start came from a search of many sites, shapes and spins in r²SCAN and HSE06, on an earlier build. HSE06 relaxed those starts. To find two states that a downhill path joins, one charge's structure is then given the other charge and relaxed. Each method relaxed both states at those spins, and followed each along the line through the minima, with closed shells kept unpolarised. Lower electronic states were searched for at both minima's structures, and not at the other points. The points take a looser SCF tolerance than the default, which moved a test's energy by under 0.2 meV. Where the carrier leaves its orbital on the defect, the difference of the two curves is extended as a straight line. Levels have Kumagai and Oba's correction (Phys. Rev. B 89, 195205), and count from that method's own band edges. The ions beyond the cell are added, as a second vibration that a point charge displaces, to the relaxation energies, Huang–Rhys factors, light, barriers and cross-sections. Cross-sections follow Alkauskas, Yan and Van de Walle (Phys. Rev. B 90, 075202), on each method's anharmonic curves. All take HSE06's electron–phonon coupling with the bands within 26 meV of the edge, uncorrected for the cell's charge, and a point charge's Sommerfeld factor at HSE06's harmonic mean mass. That analysis is by our own code. There is no spin–orbit coupling, dispersion term, vibrational entropy or narrowing of the gap by vibrations.", "lab_check": {"result": "This kind missed most of the marks that were set before it was compared with measurements. Only its levels passed. The figures are HSE06's, mostly for Si, Ge and GaN, and no gate oxide or silicon nitride was checked.", "levels": "Passed in HSE06 and DD-r²SCAN, and missed in the other two. 55 of 57 were found, and missed by 0.13 eV on average (10% of the gap), and by up to 0.67. DD-r²SCAN's missed by 0.13, HISS's by 0.18 and r²SCAN's by 0.28. Differences within a host missed by 0.14 eV, which is 90% of their mean size, though those over 0.2 eV had the right sign in 93% of pairs. The only three in oxides (Ga₂O₃ and ZnO) were all about 0.4 eV too shallow (34 to 71% of their depth). HSE06's gaps of GaN and AlN are 8% too narrow, and the other hybrids' 5 to 16% too wide. Oxides' gaps may be further off.", "relaxation_energies": "Missed. 20 were too large by 0.17 eV on average (53% of the measured mean), as an offset and not a factor, and the other hybrids' were larger still. In GaN about 0.07 eV of that comes from how the measured ones are defined. Changes within a host were good to 28%, and those over 0.1 eV had the right sign in 96% of pairs. Ten phonon energies were 37% too low, largely as they leave out the ions beyond the cell.", "light": "Missed. All 16 energies were too low, by 0.45 eV on average (17%; DD-r²SCAN's missed by 12% and HISS's by 11%) and by up to 1.3 in ZnO, though changes over 0.2 eV within a host all had the right sign. Ten widths in GaN were within 11% on average, but their order was unreliable.", "cross_sections": "Missed badly. 30 of 44 got a value. The 16 that release under three times their relaxation energy were off by a median factor of 10, and by up to 10⁵. The other 14 were off by a median factor of about 6,000, and by up to 10¹⁰ or more, nearly all too low, as were all 7 at attractive centres.", "barriers": "Missed. The cross-sections' own had a value for only 11, which missed by 0.02 eV on average, or as much as their size. Of the 16 classical barriers on the curves, 8 were under 0.1 eV, and the rest were 0.12 to 2.3 eV. So a high barrier or a small cross-section here doesn't show that the real capture is slow."}, "known_error": "A random sample, of 69 levels of 25 defects, was repeated in HSE06 in a cell about twice as large, at one k-point. In gaps over 2 eV the levels moved by 0.3% of the gap on average, the relaxation energies by 1.5% of their mean and the barriers by 5% of theirs. In narrower gaps those were 1.3%, 7% and 27%, the last mostly in a few cases. Cross-sections typically moved under twofold, but at worst by over 10⁵ (in Ge). By the later, fuller set of those repeats, about one in nine distances between the minima, and one in seven Huang–Rhys factors, moved by 10% or more. Searching 26 crossings in all coordinates changed their barriers by about 20% of their mean, and lowered 5 by over 0.1 eV. In a small cell, VASP's HSE06 repeated 172 sums of the two relaxation energies to 0.3% of their mean in the wider gaps, and to 0.5% in the narrower. In one more it ended in another electronic state, and was 55% higher. A barrier that rests on an extended curve is rough. Searching 61 defects again, with three times the random moves, found a lower state at 7 of their 183 stable charges (4%).", "definitions": "Q is the mass-weighted distance along the straight line from the higher charge's minimum (x = 0) to the lower's (x = 1). A charge's relaxation energy is its energy at the other's structure above its own minimum. Its phonon energy is from the cell's curvature along Q about that minimum, and its Huang–Rhys factor counts the phonons in its relaxation. A barrier on the curves is the least classical energy at which the two states meet, with the carrier at its band's edge. Tunnelling or a crossing off the line can make a real activation energy far lower, and a repulsive centre's field adds to it. Marcus's is (released − λ)²/4λ, for the mean relaxation energy λ, where the two are within twofold. A capture is inverted if it releases more than the final charge's relaxation energy. Light's energies are vertical ones, between the level and that band's edge. They're given where they lie in the gap and both charges keep the carrier on the defect, and don't show that it glows. A width is at half height, for a Gaussian. It takes one vibration along the line for all those in the cell, and so is narrower than they would give wherever soft and stiff ones both take part. A cross-section is for direct capture by many phonons alone, into one final structure, and is the coefficient over √(3kT/m), with the density-of-states mass. It leaves out capture through excited or hydrogen-like states, other vibrations, Auger capture and light, so a real one can be far larger. The carrier is taken to be in its band, though many oxides trap holes by themselves. A host's atom between the sites, with an empty site beside it, has sometimes just swung aside by about 1 Å, with its bonds whole. A small v is a vacancy.", "notes_with_values_in_HSE06_unless_they_name_another_method": ["In this host HSE06 traps a hole with no defect, about 0.13 eV from its band's edge. So a defect binds one only by as much as its level is deeper than that."], "band_gap_eV": {"HSE06": 5.66, "DD-r²SCAN": 6.82, "HISS": 6.42, "r²SCAN": 4.67}, "level_above_valence_band_eV": {"HSE06": 3.05, "DD-r²SCAN": 3.65, "HISS": 3.6, "r²SCAN": 2.25}, "distance_between_the_minima_u½Å": {"HSE06": 2.56, "DD-r²SCAN": 2.58, "HISS": 2.59, "r²SCAN": 2.53}, "longest_move_of_an_atom_Å": {"HSE06": 0.14, "DD-r²SCAN": 0.15, "HISS": 0.15, "r²SCAN": 0.14}, "part_of_each_relaxation_energy_from_ions_beyond_the_cell_eV": 0.29, "states": [{"charge": 2, "net_spin_μB": 0, "structure_in_HSE06": "A 4-fold site of O is empty.", "relaxation_energy_eV": {"HSE06": 1.02, "DD-r²SCAN": 1.05, "HISS": 1.08, "r²SCAN": 0.96}, "phonon_energy_meV": {"HSE06": 30, "DD-r²SCAN": 31, "HISS": 31, "r²SCAN": 29}, "Huang_Rhys_factor": {"HSE06": 28.0, "DD-r²SCAN": 29.0, "HISS": 29.0, "r²SCAN": 27.0}}, {"charge": 1, "net_spin_μB": 1, "structure_in_HSE06": "A 4-fold site of O is empty.", "relaxation_energy_eV": {"HSE06": 1.05, "DD-r²SCAN": 1.08, "HISS": 1.11, "r²SCAN": 0.99}, "phonon_energy_meV": {"HSE06": 32, "DD-r²SCAN": 32, "HISS": 33, "r²SCAN": 31}, "Huang_Rhys_factor": {"HSE06": 28.0, "DD-r²SCAN": 29.0, "HISS": 29.0, "r²SCAN": 26.0}}], "electron_capture": {"reaction": "v_O(+2) + e⁻ → v_O(+1)", "centre": "attractive", "energy_released_eV": {"HSE06": 2.61, "DD-r²SCAN": 3.17, "HISS": 2.83, "r²SCAN": 2.42}, "barrier_rests_on_an_extended_curve_in": "DD-r²SCAN and r²SCAN", "barrier_on_the_curves_eV": {"HSE06": 0.65, "DD-r²SCAN": 1.12, "HISS": 0.74, "r²SCAN": 0.55}, "Marcus's_barrier_eV": {"HSE06": 0.6, "DD-r²SCAN": 1.03, "HISS": 0.68, "r²SCAN": 0.54}, "emitted_light_eV": {"HSE06": 1.56, "DD-r²SCAN": 2.08, "HISS": 1.72, "r²SCAN": 1.43}, "its_width_at_0_K_eV": {"HSE06": 0.5, "DD-r²SCAN": 0.51, "HISS": 0.51, "r²SCAN": 0.48}, "absorbed_light_that_frees_the_carrier_eV": {"HSE06": 3.63, "DD-r²SCAN": 4.22, "HISS": 3.91, "r²SCAN": 3.37}, "doubts_on_the_cross_section": "An attractive centre often captures much faster through its hydrogen-like states.", "direct_multiphonon_cross_section_at_300_K_cm²": {"HSE06": 1.1e-18, "DD-r²SCAN": 1.5e-22, "HISS": 1.6e-19, "r²SCAN": 6.1e-18}, "its_range_among_the_hybrids_in_decades": 3.9, "in_HSE06": {"coupling_eV_per_u½Å": 0.078, "coupling_taken_at": "v_O(+1)", "Sommerfeld_factor_at_300_K": 18.0, "coefficient_at_300_K_cm³_per_s": 1.7e-11, "cross_section_cm²": {"150 K": 1.3e-19, "450 K": 9.5e-18}, "its_activation_energy_near_300_K_eV": 0.12}}, "hole_capture": {"reaction": "v_O(+1) + h⁺ → v_O(+2)", "centre": "repulsive", "energy_released_eV": {"HSE06": 3.05, "DD-r²SCAN": 3.65, "HISS": 3.6, "r²SCAN": 2.25}, "barrier_on_the_curves_eV": {"HSE06": 1.19, "DD-r²SCAN": 1.89, "HISS": 1.69, "r²SCAN": 0.51}, "Marcus's_barrier_eV": {"HSE06": 0.99, "DD-r²SCAN": 1.56, "HISS": 1.42, "r²SCAN": 0.42}, "emitted_light_eV": {"HSE06": 2.03, "DD-r²SCAN": 2.6, "HISS": 2.51, "r²SCAN": 1.3}, "its_width_at_0_K_eV": {"HSE06": 0.49, "DD-r²SCAN": 0.5, "HISS": 0.5, "r²SCAN": 0.47}, "absorbed_light_that_frees_the_carrier_eV": {"HSE06": 4.09, "DD-r²SCAN": 4.73, "HISS": 4.71, "r²SCAN": 3.24}, "doubts_on_the_cross_section": "The coupling along the line is very weak, as it is where symmetry forbids it, so other vibrations, or a band just past the edge, may carry the capture.", "direct_multiphonon_cross_section_at_300_K_cm²": {"HSE06": "under 1e-24", "DD-r²SCAN": "under 1e-24", "HISS": "under 1e-24", "r²SCAN": 1.7e-24}, "in_HSE06": {"coupling_eV_per_u½Å": 0.0038, "coupling_taken_at": "v_O(+2)", "Sommerfeld_factor_at_300_K": 0.00023}}, "agreement_between_methods": {"the_level_lies": {"in the gap's upper half": "HSE06, DD-r²SCAN and HISS", "in the gap's lower half": "r²SCAN"}, "the_lower_barrier_on_the_curves_is": {"the electron's": "HSE06, DD-r²SCAN and HISS", "neither, within 0.05 eV or both too high": "r²SCAN"}, "the_electron's_capture_is": {"inverted": "HSE06, DD-r²SCAN, HISS and r²SCAN"}, "the_hole's_capture_is": {"inverted": "HSE06, DD-r²SCAN, HISS and r²SCAN"}, "range_of_λ_among_the_hybrids_as_percent_of_its_mean": 6}, "atoms_in_HSE06": {"orbital_that_takes_the_carrier": "By Löwdin's projections at x = 0.5 and one k-point, which can make like atoms differ, it has 23% on Y1 (mostly d), 22% on Y4 (mostly d), 18% on Y2 (mostly d) and 13% on Y3 (mostly d), and 1% on the half of the atoms that is furthest from the defect.", "bonds_and_near_distances_that_change_most_Å_from_+2_to_+1": ["Y4–Y1 4.479 → 4.254", "Y2–Y1 4.424 → 4.231", "Y2–Y4 3.917 → 3.732", "Y9–O5 2.500 → 2.366", "Y5–O1 2.424 → 2.341", "Y8–O3 2.412 → 2.336", "Y1–O6 2.145 → 2.219", "O2–Y7 2.365 → 2.300", "O1–Y6 2.363 → 2.299"], "shortest_distances_between_a_vacancy's_neighbours_Å": ["Y–Y 3.82 → 3.69 (3.52 in the perfect crystal)", "Y–Y 3.88 → 3.72 (3.53 in the perfect crystal)", "Y–Y 3.88 → 3.72 (3.53 in the perfect crystal)", "Y–Y 3.92 → 3.73 (3.52 in the perfect crystal)", "Y–Y 4.42 → 4.23 (4.00 in the perfect crystal)", "Y–Y 4.48 → 4.25 (4.02 in the perfect crystal)"], "columns": "atom | place at x = 0, in Å from the defect's middle | move to x = 1, in Å | moments at x = 0 and 1, in μB | Bader charges likewise", "nearest_atoms": ["Y1 | -1.14 -1.27 -1.78 | 0.05 0.05 0.08 | 0.00 0.22 | 2.17 2.10", "Y2 | -1.12 1.67 1.52 | 0.03 -0.08 -0.06 | 0.00 0.18 | 2.19 2.14", "Y3 | 1.39 1.63 -1.35 | -0.06 -0.07 0.03 | 0.00 0.15 | 2.19 2.15", "Y4 | 1.83 -0.91 1.55 | -0.10 0.05 -0.09 | 0.00 0.20 | 2.20 2.12", "O1 | 0.45 0.10 -2.64 | 0.00 0.01 -0.13 | 0.00 0.02 | -1.50 -1.51", "O2 | 0.37 0.42 2.67 | -0.02 0.02 0.10 | 0.00 0.01 | -1.50 -1.51", "O3 | 2.72 0.39 -0.06 | 0.09 0.04 -0.03 | 0.00 0.02 | -1.50 -1.51", "O4 | 0.44 2.77 0.32 | 0.01 0.04 0.01 | 0.00 0.01 | -1.50 -1.50", "O5 | -1.97 -2.19 0.01 | -0.09 -0.09 -0.02 | 0.00 0.02 | -1.50 -1.50", "Y5 | -1.04 1.52 -3.92 | 0.00 -0.01 -0.01 | 0.00 0.01 | 2.25 2.25", "Y6 | 1.62 -1.51 -3.91 | -0.01 0.01 -0.01 | 0.00 0.01 | 2.24 2.23", "O6 | -2.54 -2.44 -2.91 | 0.01 0.02 0.02 | 0.00 0.01 | -1.46 -1.47", "Y7 | 1.97 1.51 4.04 | -0.01 -0.01 0.00 | 0.00 0.00 | 2.23 2.23", "Y8 | 4.28 1.53 1.38 | -0.01 -0.02 0.00 | 0.00 0.00 | 2.25 2.25", "Y9 | -3.35 -3.83 -1.27 | 0.01 0.01 0.01 | 0.00 0.00 | 2.23 2.23"], "Bader_electrons_on_no_atom_in_the_whole_cell": [0.0, 0.34]}, "curves_in_HSE06": {"columns": "x | Q in u½Å | the cell's energy in eV above its own minimum, of v_O(+2) | of v_O(+1). Brackets mark a point that the curve leaves out, as one charge's electrons are changing their state there or before it, and a dash one that wasn't obtained.", "points": ["-1.91 | -4.87 | 2.601 | –", "-1.40 | -3.58 | 1.400 | (3.655)", "-0.92 | -2.34 | 0.599 | 2.558", "-0.44 | -1.13 | 0.139 | 1.519", "0.00 | 0.00 | 0.000 | 0.753", "0.25 | 0.64 | 0.045 | 0.429", "0.50 | 1.28 | 0.180 | 0.193", "0.75 | 1.92 | 0.407 | 0.049", "1.00 | 2.56 | 0.724 | 0.000", "1.42 | 3.64 | 1.475 | 0.145", "1.86 | 4.76 | 2.524 | 0.606", "2.30 | 5.88 | 3.864 | 1.406", "2.76 | 7.05 | 5.547 | 2.606"]}, "repeats": {"HSE06_in_80_sites_at_one_k_point": {"level_above_valence_band_eV": 3.06, "distance_u½Å": 2.47, "relaxation_energies_eV": [1.02, 1.04], "barriers_eV": {"electron": 0.63, "hole": 1.18}, "sum_of_that_cell's_own_two_relaxation_energies_at_those_structures_eV": {"HSE06 in our DFT code": 1.336, "HSE06 in VASP 6.6.1, at 600 eV": 1.336, "the RPA on HSE06's orbitals, in our DFT code, for which one k-point is rough, above all in a narrow gap": 1.353}}, "HSE06_in_320_sites_at_one_k_point": {"level_above_valence_band_eV": 3.09, "distance_u½Å": 2.81, "relaxation_energies_eV": [1.03, 1.07], "barriers_eV": {"hole": 1.24}, "cross_sections_at_300_K_cm²": {"electron": 2.2e-18, "hole": "under 1e-24"}}}, "host_crystal": {"primitive_cell_Å": ["5.3045 5.3045 5.3045", "5.3045 -5.3045 -5.3045", "-5.3045 5.3045 -5.3045"], "supercell_matrix": [[-1, 1, 0], [0, -1, 1], [1, 2, 1]], "nearest_image_Å": 15, "means_over_directions_in_r²SCAN": {"optical_permittivity": 3.75, "static_permittivity": 12.8, "mean_longitudinal_optical_phonon_meV": 74}, "masses_of_one_band_and_valley_in_HSE06": {"electron": {"density_of_states": 0.52, "harmonic_mean": 0.52}, "hole": {"density_of_states": 2.9, "harmonic_mean": 2.5}}}, "run_times": ["HSE06 relaxation and search for lower electronic states in our DFT code, 3 runs (159 atoms): 25 to 35 s each on one H200.", "HSE06 in our DFT code: both charges' relaxations, the points of both curves, and the searches for lower electronic states, 3 runs (79 to 319 atoms): 99 to 646 s each on one H200.", "HSE06 relaxation of the perfect supercell, and band edges in the primitive cell, in our DFT code, 3 runs (80 to 320 atoms): 16 to 24 s each on one H200.", "HSE06 electron–phonon couplings with the band edges in our DFT code, 2 runs (159 to 319 atoms): 252 to 1,180 s each on one H200.", "DD-r²SCAN in our DFT code: both charges' relaxations, the points of both curves, and the searches for lower electronic states (159 atoms): 262 s on one H200.", "DD-r²SCAN relaxation of the perfect supercell, and band edges in the primitive cell, in our DFT code (160 atoms): 20 s on one H200.", "HISS in our DFT code: both charges' relaxations, the points of both curves, and the searches for lower electronic states (159 atoms): 254 s on one H200.", "HISS relaxation of the perfect supercell, and band edges in the primitive cell, in our DFT code (160 atoms): 37 s on one H200.", "r²SCAN in our DFT code: both charges' relaxations, the points of both curves, and the searches for lower electronic states (159 atoms): 599 s on 32 vCPUs (AMD EPYC).", "r²SCAN relaxation of the perfect supercell, and band edges in the primitive cell, in our DFT code (160 atoms): 18 s on 32 vCPUs (AMD EPYC).", "two points in the RPA on HSE06's orbitals in our DFT code, in the small cell, 2 runs (79 atoms): 203 to 334 s each on one H200."]}